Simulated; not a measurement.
{"formula": "NaAsSe2", "space_group": "Pbca", "property": "relaxed structure and ground state", "method": {"name": "vdW-DF2", "program": "VASP 6.6.1", "in_general": "The crystal is relaxed with density functional theory in VASP, a plane-wave PAW code, using vdW-DF2, a nonlocal van der Waals functional, with spin. DFT starts from a learned potential's guess (PET-MAD or PET-OMat) where that lies near the starting structure, and from the starting structure too where the guess goes far. A few collinear magnetic orders are tried wherever a moment survives, and the relaxation keeps the starting symmetry unless such an order lowers it. All this is at 0 K, for perfectly ordered crystals, without zero-point energy, spin–orbit coupling or a Hubbard U. VASP gives the energies, forces and stresses, and our own optimiser moves the atoms and the cell, with the stress corrected for the finite cutoff."}, "values": {"volume_Å3_per_atom": 28.98, "density_g_per_cm3": 3.66, "formation_energy_eV_per_atom": -0.604, "band_gap_eV": 0.96, "least_direct_gap_eV": 0.97, "magnetic_order": "none"}, "structure": {"cell": {"a": 6.083, "b": 24.974, "c": 12.21}, "sites": [["Na", "8c", 0.2387, 0.254, 0.1251], ["Na", "8c", 0.237, 0.4959, 0.6254], ["As", "8c", 0.2088, 0.6057, 0.8558], ["As", "8c", 0.2665, 0.1447, 0.3557], ["Se", "8c", 0.1867, 0.1278, 0.1496], ["Se", "8c", 0.2391, 0.2402, 0.375], ["Se", "8c", 0.2116, 0.1222, 0.6496], ["Se", "8c", 0.2377, 0.5103, 0.8754]], "relaxed_in": "vdW-DF2", "starting_structure": "a measured one from the Crystallography Open Database", "before_relaxation": {"space_group": "Pbca", "cell": {"a": 5.83, "b": 24.27, "c": 11.82}, "sites": [["Na", "8c", 0.199, 0.2481, 0.1247], ["Na", "8c", 0.2401, 0.5007, 0.6266], ["As", "8c", 0.2122, 0.6122, 0.8565], ["As", "8c", 0.2252, 0.1385, 0.3559], ["Se", "8c", 0.1426, 0.1219, 0.1553], ["Se", "8c", 0.2031, 0.2331, 0.3734], ["Se", "8c", 0.2068, 0.1284, 0.6553], ["Se", "8c", 0.2405, 0.5182, 0.8761]]}}, "measured": ["Measured at an unlisted temperature: a = 5.830 Å, b = 24.270 Å and c = 11.820 Å (Eisenmann and Schäfer, Zeitschrift für anorganische und allgemeine Chemie 456, 87, 1979; COD 1527333). The relaxed volume is 10.9% larger. In the measured cell, the relaxed fractional coordinates put the farthest atom 0.30 Å from its measured place."], "notes_on_the_results": {"notes": ["Relaxed NaAsSe₂: space group Pbca, 64 atoms in the primitive cell, 28.98 Å³ per atom, 3.66 g/cm³", "Neighbours: Na1 and Na2 have 6 Se at 3.06 to 3.18 Å [NaSe₆ octahedron, angles 78 to 102°]. As1 and As2 have 3 Se at 2.40 to 2.60 Å [AsSe₃ trigonal pyramid]. Se1 and Se3 have 2 As at 2.59 to 2.60 Å (101° apart) and 2 Na at 3.11 to 3.18 Å. Se2 and Se4 have 1 As at 2.40 Å and 4 Na at 3.06 to 3.07 Å.", "Formation energy: −0.604 eV per atom, from bcc Na (space group Im-3m), grey As (space group R-3m) and trigonal Se (space group P3_121).", "Magnetism: no moments survive from a start with parallel spins.", "Band gap (vdW-DF2): 0.96 eV, indirect, from a point near k = (0.3, 0.06, 0.03) to Γ. The least direct gap is 0.97 eV, at Γ. Here k is in the reciprocal axes of the conventional cell."]}, "run_times": {"this_calculation": ["The learned potential PET-MAD, first guess at the structure, which DFT may not use (64 atoms): 12 s on 4 vCPUs (Intel Xeon).", "VASP, vdW-DF2 single point, 2 runs (64 atoms): 9.8 min (6 k-points, spin-polarised, light settings) and 12 min (12 k-points) on 32 vCPUs.", "The learned potential PET-OMat, finite-difference Hessian to precondition DFT's relaxation, 2 runs (64 atoms): 14 to 17 s each on 4 vCPUs (AMD EPYC).", "VASP, vdW-DF2 relaxation, 2 runs (64 atoms): 28 min (8 k-points, 4 steps) and 42 min (6 k-points, 7 steps) on 32 vCPUs.", "VASP, vdW-DF2 single point with band energies (64 atoms, 12 k-points, bands at 94 k-points): 1.8 h on 32 vCPUs (AMD EPYC).", "Together these used 105 vCPU-hours."]}}